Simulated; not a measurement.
{"capacitor": "A film of tetragonal (P4mm) KNbO₃ (001), 17 cation planes thick, ending in NbO₂, at the polar bulk's lattice, between Rh-ended RhAl(001) electrodes", "model": "It's a periodic stack at 0 K, which starts as one domain with abrupt, coherent interfaces, though the search may move their outermost anions. One slab of the electrode joins the film's top to the next image's bottom, which shorts the capacitor. The cell's area is 15.8 Å², each plane has 1 of the film's cations, and the electrodes are strained onto it. All but three planes at each face of the film move sideways as one, so in its middle the octahedra can't tilt, nor the film polarise in its plane. Each electrode is centred on the fourfold axis of a simple perovskite's cell, and the stack is held to whatever symmetry it has.", "method": "Plane-wave PAW DFT in VASP 6.6.1 at 520 eV, with 6 irreducible k-points, Gaussian smearing of 0.15 eV and no spin. For each face the learned potential PET-MAD proposed structures, from the registries that keep a simple perovskite's fourfold axis, at one orientation of the electrode. The whole stack's atoms and its third cell vector were then relaxed in r²SCAN+rVV10, with PET-MAD proposing the steps. Every other method is a single point on that structure. A barrier is the distance from the Fermi level to the film's band edge, extrapolated to its outermost cations along the straight line of the electrostatic potential at its middle's atoms, whose slope is the field. In a polar (001) fluorite that line is fitted with a tail from each face, which falls to 31% a plane, so its field is the one that the middle would have without the faces' distortions. r²SCAN+rVV10's edges are those of a crystal that repeats the film's middle, on a Γ-centred mesh and without spin–orbit coupling. Each other method's edges are those, moved by its difference from r²SCAN+rVV10 in the bulk. r²SCAN+rVV10, PBEsol, LDA and RPBE, whose gaps are too small, are each self-consistent in the whole stack, as is TASK, whose gap is wider. The values with HSE06's edges keep r²SCAN+rVV10's potential and Fermi level in the stack. The polarisation is the Berry phase of the crystal that repeats the middle, and the displacement field adds the electrons' response to the film's field, by PBEsol's optical permittivity. A layer's offset is null where it lacks a fifth or more of the bulk's anions. A contact is a pair within 1.2 times the sum of its covalent radii, and isn't a bond where anions lie between two metals.", "known_errors": "These ideal interfaces miss our marks against measured ones, which are rough, oxidised and full of defects. Our 52 barriers with HSE06's edges are a mean of 0.6 eV (28%) off, counting three that we couldn't calculate as wholly wrong, and their changes between electrodes 0.47 eV (94%), with 71% of signs right. In GaN the Fermi level always came out too near the valence band, by up to 1.2 eV. In our own tests, HSE06 in the whole stack differed from its edges alone by a mean of 0.15 eV, and by up to 0.7 (25%). An electrode twice as thick moved two stacks' barriers by up to 0.07 eV (3%), and Quantum ESPRESSO matched VASP's PBEsol barriers to a mean of 0.01 eV (under 1%). The barriers' changes on switching also miss our mark. Eight are a mean of 0.7 eV (130%) from measured ones, which is worse than guessing no change. SrRuO₃'s screening length on BaTiO₃ is 2.1 and 3.4 times two measured ones. An electrode twice as thick moved two stacks' changes by 0.05 eV (14 and 10%). Faces of nearly the same energy can have very different barriers, and the search can miss a lower one. Between HfO₂, Hf₀.₅Zr₀.₅O₂ and ZrO₂ on one electrode, beyond the usual shift between those films, 30% of the barriers differed by over 0.25 eV (14% of their mean), and the worst by 2.5 eV, which can reverse the change on switching. So such a difference may come from the face that was found, and not from the film or electrode.", "numerical_checks": "The relaxation took 11 DFT points, and left a largest force of 0.018 eV/Å. A single point with spin ended with no moment over 0.05 µB. A finer k-mesh moves PBEsol's barriers by up to 0.113 eV (7.3% of its gap), and the voltage across the film from -0.348 to -0.367 V (by 6%).", "doubts": ["The electrode is strained by up to 5.6%.", "Some of these results are doubtful; see the notes after them."], "the_film's_bulk": {"lattice": "stress-free", "atoms_in_its_cell": 5, "that_cell's_r²SCAN+rVV10_edges_A": [3.97, 3.97, 4.063], "angles_deg": [90.0, 90.0, 90.0], "gaps_eV": {"r²SCAN+rVV10": 1.98, "PBEsol": 1.55, "LDA": 1.53, "RPBE": 1.64, "TASK": 2.44, "HSE06": 2.91}, "the_polar_phase's_r²SCAN+rVV10_polarisation_across_the_film_uC_per_cm2": 37.8, "its_PBEsol_optical_permittivity": 5.02}, "the_electrodes": {"crystal": "CsCl-type RhAl", "face": "Rh-ended RhAl(001)", "r²SCAN+rVV10_bulk_a_b_c_A": [2.975, 2.975, 2.975], "principal_strains_to_fit_the_film_percent": [-5.6, -5.6], "atomic_planes": 7, "atoms_in_its_first_plane": {"Rh": 2}}, "on_switching": {"about": "The downward state is the upward one inverted. Each electrode keeps one registry in both polarities, but its bonding can change. The effective screening length is ε₀ times the barrier's change over the displacement field's, and is negative where that bonding outweighs the imperfect screening.", "either_electrode": {"electron_barrier_with_the_polarisation_pointing_away_less_towards_it_eV": {"the_methods_agree_in_sign": "yes", "PBEsol_on_a_finer_k-mesh": 0.37}}}, "polarised_upwards": {"outcome": "It stays polar, with 81% of the bulk's polarisation across its middle.", "between_the_outermost_cation_planes_A": 32.19, "barriers_at_the_bottom_and_top_eV": {"r²SCAN+rVV10": {"for_electrons": [-0.09, -0.47], "for_holes": [2.07, 2.44]}, "PBEsol": {"for_electrons": [-0.13, -0.48], "for_holes": [1.68, 2.03]}, "LDA": {"for_electrons": [-0.14, -0.48], "for_holes": [1.66, 2.0]}, "RPBE": {"for_electrons": [-0.12, -0.47], "for_holes": [1.76, 2.11]}, "TASK": {"for_electrons": [-0.04, -0.46], "for_holes": [2.48, 2.9]}, "PBEsol_on_a_finer_k-mesh": {"for_electrons": [-0.02, -0.39], "for_holes": [1.57, 1.94]}}, "r²SCAN+rVV10_in_the_middle": {"upward_polarisation_of_its_structure_at_no_field_uC_per_cm2": 30.4, "upward_displacement_field_uC_per_cm2": 29.9, "strain_across_the_film_percent": -0.6}, "r²SCAN+rVV10_cation_planes_from_the_bottom": {"height_A": [0.0, 1.99, 4.06, 6.02, 8.1, 10.06, 12.15, 14.1, 16.19, 18.14, 20.22, 22.18, 24.23, 26.19, 28.23, 30.18, 32.19], "cations'_offset_above_their_layer's_anions_A": [0.07, 0.11, 0.14, 0.09, 0.14, 0.09, 0.14, 0.08, 0.13, 0.08, 0.12, 0.07, 0.1, 0.05, 0.07, 0.01, 0.08], "that_offset_in_the_bulk_A": [0.16, 0.11, 0.16, 0.11, 0.16, 0.11, 0.16, 0.11, 0.16, 0.11, 0.16, 0.11, 0.16, 0.11, 0.16, 0.11, 0.16], "states_at_the_Fermi_level_per_eV_and_cation": [0.27, 0.0039, 0.032, 0.00057, 0.02, 0.00058, 0.054, 0.0013, 0.12, 0.0024, 0.22, 0.0039, 0.34, 0.0052, 0.38, 0.0062, 0.27], "cations'_mean_Bader_charge_e": [2.61, 0.83, 2.85, 0.83, 2.86, 0.83, 2.85, 0.83, 2.85, 0.83, 2.85, 0.83, 2.84, 0.83, 2.83, 0.83, 2.48]}, "r²SCAN+rVV10_interfaces": {"bottom": {"outermost_cations_to_the_electrode's_first_plane_A": 2.18, "that_plane's_buckling_A": 0.0, "outermost_non-metals'_heights_beyond_those_cations_A": {"O": [0.07, 0.07]}, "contacts_from_the_film_to_the_electrode": [{"pair": "O–Rh", "per_nm2": 12.7, "shortest_and_mean_A": [2.12, 2.12]}, {"pair": "Nb–Rh", "per_nm2": 25.4, "shortest_and_mean_A": [2.95, 2.95]}], "Bader_charge_of_the_electrode's_nearer_half_e_per_nm2": 0.19, "outermost_non-metals'_mean_Bader_charges_e": {"O": -1.18}, "search": "Of 4 structures relaxed on PET-MAD, no other was distinct and low enough to try in DFT."}, "top": {"outermost_cations_to_the_electrode's_first_plane_A": 2.03, "that_plane's_buckling_A": 0.0, "outermost_non-metals'_heights_beyond_those_cations_A": {"O": [-0.08, -0.08]}, "contacts_from_the_film_to_the_electrode": [{"pair": "O–Rh", "per_nm2": 12.7, "shortest_and_mean_A": [2.11, 2.11]}, {"pair": "Nb–Rh", "per_nm2": 25.4, "shortest_and_mean_A": [2.84, 2.84]}], "Bader_charge_of_the_electrode's_nearer_half_e_per_nm2": 0.07, "outermost_non-metals'_mean_Bader_charges_e": {"O": -1.16}, "search": "Of 4 structures relaxed on PET-MAD, no other was distinct and low enough to try in DFT."}}, "r²SCAN+rVV10_structure": {"formula": "Nb9O26K8Rh8Al6", "cell_A": [[3.97, 0.0, 0.0], [0.0, 3.97, 0.0], [0.0, 0.0, 45.554]], "atoms_x_y_z_A": "Rh 0.00 1.98 -5.21; Rh 1.98 0.00 -5.21; Al 1.98 1.98 -3.64; Al 0.00 0.00 -3.61; Rh 0.00 1.98 -2.18; Rh 1.98 0.00 -2.18; O 1.98 0.00 -0.07; O 0.00 1.98 -0.07; Nb 1.98 1.98 0.00; O 1.98 1.98 1.89; K 0.00 0.00 1.99; O 1.98 0.00 3.92; O 0.00 1.98 3.92; Nb 1.98 1.98 4.06; O 1.98 1.98 5.93; K 0.00 0.00 6.02; O 1.98 0.00 7.96; O 0.00 1.98 7.96; Nb 1.98 1.98 8.10; O 1.98 1.98 9.98; K 0.00 0.00 10.06; O 1.98 0.00 12.01; O 0.00 1.98 12.01; Nb 1.98 1.98 12.15; O 1.98 1.98 14.02; K 0.00 0.00 14.10; O 1.98 0.00 16.05; O 0.00 1.98 16.05; Nb 1.98 1.98 16.19; O 1.98 1.98 18.07; K 0.00 0.00 18.14; O 1.98 0.00 20.10; O 0.00 1.98 20.10; Nb 1.98 1.98 20.22; O 1.98 1.98 22.11; K 0.00 0.00 22.18; O 1.98 0.00 24.13; O 0.00 1.98 24.13; Nb 1.98 1.98 24.23; O 1.98 1.98 26.14; K 0.00 0.00 26.19; O 1.98 0.00 28.16; O 0.00 1.98 28.16; Nb 1.98 1.98 28.23; O 1.98 1.98 30.17; K 0.00 0.00 30.18; O 1.98 0.00 32.12; O 0.00 1.98 32.12; Nb 1.98 1.98 32.19; Rh 0.00 1.98 34.23; Rh 1.98 0.00 34.23; Al 0.00 0.00 35.66; Al 1.98 1.98 35.70; Rh 0.00 1.98 37.26; Rh 1.98 0.00 37.26; Al 0.00 0.00 38.80; Al 1.98 1.98 38.81"}}, "notes_on_the_results": {"doubts": ["In this stack, a finer k-mesh moves PBEsol's barriers by up to 0.113 eV (7.3% of its gap), and the voltage across the film from -0.348 to -0.367 V (by 6%).", "In this stack, in r²SCAN+rVV10 a band edge at a face is past the Fermi level, so carriers have spilled into the film and fill its middle. "]}, "run_times": ["r²SCAN+rVV10 relaxation of the film's bulk crystal in VASP (5 atoms): 540 s on 32 vCPUs (AMD EPYC).", "r²SCAN+rVV10, PBEsol, LDA, RPBE, TASK band edges of the film's bulk crystal in VASP (5 atoms): 44 s on 32 vCPUs (AMD EPYC).", "HSE06 band edges of the film's bulk crystal in VASP (5 atoms): 736 s on 32 vCPUs (AMD EPYC).", "r²SCAN+rVV10 Berry phases and PBEsol optical permittivity of the film's bulk crystal in VASP (5 atoms): 486 s on 32 vCPUs (AMD EPYC).", "r²SCAN+rVV10 relaxation of an electrode's bulk crystal in VASP (2 atoms): 98 s on 16 vCPUs (AMD EPYC).", "search for an interface's structure with the learned potential PET-MAD, 2 runs (32 atoms): 33 to 34 s each on 8 vCPUs (AMD EPYC).", "first relaxation of a capacitor with the learned potential PET-MAD (57 atoms): 15 s on 8 vCPUs (AMD EPYC).", "r²SCAN+rVV10 relaxation of a capacitor in VASP, with steps from PET-MAD, 2 runs (57 atoms): 990 to 1,496 s each on 32 vCPUs (AMD EPYC, Intel Xeon).", "r²SCAN+rVV10 single point of a capacitor in VASP, with Bader charges by critic2, 2 runs (57 atoms): 262 to 430 s each on 32 vCPUs (AMD EPYC, Intel Xeon).", "PBEsol, LDA, RPBE single points of a capacitor in VASP (57 atoms): 299 s on 32 vCPUs (AMD EPYC).", "PBEsol single point of a capacitor in VASP (57 atoms): 269 s on 32 vCPUs (AMD EPYC).", "r²SCAN+rVV10 single point of a capacitor with spin in VASP (57 atoms): 930 s on 32 vCPUs (Intel Xeon).", "TASK single point of a capacitor in VASP (57 atoms): 326 s on 32 vCPUs (AMD EPYC).", "r²SCAN+rVV10 band edges and Berry phase of a crystal that repeats the film's middle in VASP (5 atoms): 145 s on 32 vCPUs (AMD EPYC)."]}